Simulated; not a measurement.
{"formula": "Rb4OSe", "space_group": "Fddd", "property": "relaxed structure and formation energy", "method": {"name": "r²SCAN+rVV10", "program": "dft"}, "notes": ["A learned potential took the relaxation's first steps, and DFT finished it. No distortion of lower symmetry was looked for, except any that an order of spins or orbitals brings, so the crystal may be unstable against one.", "The hull is built from a list of measured and predicted phases of these elements, in the same method. Most of those were relaxed by a learned potential and then loosely by DFT, which in a few left the potential's cell as it was.", "The formation energy is relative to bcc Rb, O₂ molecules and trigonal Se.", "Our list of phases has no other structure of this formula, so none was compared.", "The gap in r²SCAN+rVV10 is typically 20 to 30% too narrow, by our tests."], "structure": {"origin_choice": 2, "cell": {"a": 9.954, "b": 11.358, "c": 14.289}, "sites": [["Rb", "32h", 0.088, 0.3746, 0.501], ["O", "8a", 0.125, 0.125, 0.125], ["Se", "8b", 0.125, 0.125, 0.625]], "relaxed_in": "r²SCAN+rVV10", "before_relaxation": {"source": "a calculated one from the Alexandria database", "space_group": "Fddd", "origin_choice": 2, "cell": {"a": 9.986, "b": 11.987, "c": 14.971}, "sites": [["Rb", "32h", 0.0821, 0.3616, 0.497], ["O", "8a", 0.125, 0.125, 0.125], ["Se", "8b", 0.125, 0.125, 0.625]]}}, "values": {"formation_energy_eV_per_atom": -1.132, "energy_above_hull_meV_per_atom": 74, "cohesive_energy_eV_per_atom": 2.61, "band_gap_eV": 1.53, "gap_is_direct": false, "least_direct_gap_eV": 1.54, "density_g_per_cm3": 3.59, "volume_Å3_per_atom": 33.65, "magnetic_order": "none", "dimensions_of_bonding": 3, "is_polar": false, "nearest_neighbours_Å": {"Rb–O": 2.78, "Rb–Se": 3.36}, "neighbours": {"Rb": "2 O at 2.78 and 3.37 Å, 1 Rb at 3.35 Å and 2 Se at 3.36 and 3.38 Å [RbO₂Se₂, with angles of 101, 107 and 115°]", "O": "8 Rb (4 at 2.78 and 4 at 3.37 Å) [distorted ORb₈ cube]", "Se": "8 Rb (4 at 3.36 and 4 at 3.38 Å) [SeRb₈ cube]"}, "lowest_mixture_of_other_formulas": [{"formula": "Rb6OSe2", "space_group": "P-3m1", "share_of_atoms": 0.75, "formation_energy_eV_per_atom": -1.233, "structure_is_by_analogy": true}, {"formula": "Rb2O", "space_group": "Fm-3m", "share_of_atoms": 0.25, "formation_energy_eV_per_atom": -1.123, "structure_is_from": "the Materials Project"}], "energy_above_that_mixture_meV_per_atom": 74}, "notes_on_the_results": {"notes": ["The relaxed crystal is itself among the listed phases, one from Alexandria.", "No moments survive from a start with parallel spins.", "The band gap is indirect, from a point near k = (0, 0, 0.75) to Γ. The least direct gap lies at Γ. Here k is in the reciprocal axes of the conventional cell."], "on_the_method": {"known_error": "On compounds with a large volume per atom in our tests, it missed measured formation enthalpies by 0.06 eV per atom and volumes by 1.7% on average. Its competing phases and elements may have used any of our builds. Put on one zero, their energies agreed within 0.13 meV per atom in nine of ten, but about one magnetic run in fifty ended in another state."}}, "run_times": {"relaxation_and_ground_state": ["The learned potential PET-MAD, first guess at the structure, which DFT may not use (12 atoms): 13 s on 4 vCPUs (AMD EPYC).", "r²SCAN+rVV10 single point, 2 runs (12 atoms): 24 s (96 k-points) and 29 s (3×3×3 k-mesh, spin-polarised) on 4 vCPUs (Intel Xeon).", "r²SCAN+rVV10 relaxation (12 atoms, 3×3×3 k-mesh, 6 steps): 5 s on 16 vCPUs (AMD EPYC).", "r²SCAN+rVV10 single point with band energies (12 atoms, 3×3×3 k-mesh, bands at 57 k-points): 10 s on 16 vCPUs (Intel Xeon).", "r²SCAN+rVV10 single point with band energies, 2 runs (12 atoms, 3×3×3 k-mesh): 12 s (bands at 6 k-points) and 16 s (bands at 16 k-points) on 4 vCPUs (Intel Xeon).", "Together these used 10 vCPU-minutes."]}}